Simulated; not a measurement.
{"formula": "YCu2", "space_group": "Imma", "property": "vacancy", "of": {"defect": "Cu vacancy", "charge": 0}, "method": {"name": "r²SCAN supercell, relaxed in a fixed cell", "program": "dft", "known_error": "In 25 pure metals the vacancy's energy was 0.3 eV from the measured one on average and up to 1.1 eV off; no alloy or metallic compound was checked, and of magnetic compounds only two oxides, whose O vacancies were 0.3 and 0.9 eV too high."}, "notes": ["It is in a supercell of 48 atoms that repeats every 10.0 Å.", "In the compound the chemical potential of Cu is at most its element's, and wherever it is lower, the vacancy costs less by as much."], "caution": "The crystal's structure or ground state is in some doubt; see the notes after the results.", "values": {"formation_energy_with_its_atom_put_in_its_element_eV": 1.01, "the_same_with_no_atom_moved_eV": 1.07, "element_as": "fcc Cu (space group Fm-3m)", "change_of_net_moment_muB": 0.0}, "structure": {"cell": {"a": 4.257, "b": 6.857, "c": 7.256}, "sites": [["Y", "4e", 0, 0.25, 0.0429], ["Cu", "8h", 0, 0.0522, 0.665]], "relaxed_in": "r²SCAN", "starting_structure": "a measured one from the Crystallography Open Database"}, "ground_state": {"method": "r²SCAN", "program": "dft", "energy_above_hull_meV_per_atom": 0, "magnetic_order": "none"}, "notes_on_the_results": {"notes": ["Relaxing moves the nearest atoms: 4 Cu by between 0.01 Å inwards and 0.13 Å outwards; 2 Y by 0.10 Å inwards.", "A learned potential (PET-OMat) gave DFT its first guess, and found no other low minimum by pushing the atoms around this vacancy.", "The remaining notes are on the crystal's structure and ground state.", "Learned potentials relaxed some other structures of this formula and put them higher, and DFT didn't calculate them, so one may still be lower."]}, "run_times": {"this_property": ["The learned potential PET-OMat, relaxations of a supercell with a vacancy (47 atoms, 1 defect position): 26 s on 16 vCPUs (AMD EPYC).", "r²SCAN relaxation in a fixed cell, 2 runs (16 k-points, 4 steps): 40 s (48 atoms) and 46 s (47 atoms) on 16 vCPUs (Intel Xeon).", "r²SCAN single point, 3 runs (47 atoms): from 81 s (16 k-points, spin-polarised) to 5.9 min (6×6×6 k-mesh) on 16 vCPUs (Intel Xeon), summing to 8.9 min.", "r²SCAN single point, 3 runs: from 9 s (6 atoms, 128 k-points) to 2.3 min (6 atoms, 1,728 k-points) on 4 vCPUs, summing to 4.4 min.", "Together these used 3.2 vCPU-hours.", "Its runs, timed or not, include those on the perfect crystal, but not any shared ones behind its element's energy."]}}